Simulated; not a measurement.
{"formula": "Sr9H14O2", "space_group": "P-3", "property": "relaxed structure and formation energy", "method": {"name": "r²SCAN", "program": "dft", "known_error": "On compounds other than oxides and halides in our tests, it missed measured formation enthalpies by 0.06 eV per atom and volumes by 1.6% on average. Its competing phases and elements may have used any of our builds. Put on one zero, their energies agreed within 0.13 meV per atom in nine of ten, but about one magnetic run in fifty ended in another state."}, "notes": ["A learned potential took the relaxation's first steps, and DFT finished it. No distortion of lower symmetry was looked for, except any that an order of spins or orbitals brings, so the crystal may be unstable against one.", "The hull is built from a list of measured and predicted phases of these elements, in the same method. Most of those were relaxed by a learned potential and then loosely by DFT, which in a few left the potential's cell as it was.", "The formation energy leaves out zero-point energy, which matters with so much hydrogen.", "A label such as Sr1 counts that element's sites, in the structure's order.", "The formation energy is relative to fcc Sr (ferromagnetic in r²SCAN, unlike the real metal; the moments lower that metal by about 8 meV per Sr atom), O₂ molecules and H₂ molecules.", "Our list of phases has no other structure of this formula, so none was compared.", "The gap in r²SCAN is typically 20 to 30% too narrow, by our tests."], "values": {"formation_energy_eV_per_atom": -0.987, "energy_above_hull_meV_per_atom": 45, "cohesive_energy_eV_per_atom": 3.17, "band_gap_eV": 3.16, "gap_is_direct": false, "least_direct_gap_eV": 3.26, "density_g_per_cm3": 3.01, "volume_Å3_per_atom": 18.41, "magnetic_order": "none", "dimensions_of_bonding": 3, "is_polar": false, "nearest_neighbours_Å": {"Sr–O": 2.32, "Sr–H": 2.53}, "neighbours": {"Sr1": "8 H (2 at 2.57 and 6 at 2.60 Å) [SrH₈ cube]", "Sr2 and Sr3": "1 O at 2.32 to 2.35 Å and 6 H at 2.53 to 2.67 Å", "O": "4 Sr (1 at 2.32 and 3 at 2.35 Å)", "H1": "4 Sr (3 at 2.53 and 1 at 2.57 Å)", "H2": "4 Sr at 2.53 to 2.67 Å", "H3": "4 Sr (1 at 2.55, 1 at 2.56 and 2 at 2.57 Å)"}, "shortest_distances_of_other_pairs_Å": {"Sr–Sr": 3.81}, "lowest_mixture_of_other_formulas": [{"formula": "SrH2", "space_group": "Pnma", "share_of_atoms": 0.84, "formation_energy_eV_per_atom": -0.661, "structure_is_from": "the Materials Project"}, {"formula": "SrO", "space_group": "Fm-3m", "share_of_atoms": 0.16, "formation_energy_eV_per_atom": -2.976, "structure_is_from": "the Materials Project"}], "energy_above_that_mixture_meV_per_atom": 45}, "structure": {"cell": {"a": 7.24, "c": 10.14}, "sites": [["Sr", "1a", 0, 0, 0], ["Sr", "2d", "1/3", "2/3", 0.0276], ["Sr", "6g", 0.0463, 0.3491, 0.3374], ["O", "2d", "1/3", "2/3", 0.2565], ["H", "2c", 0, 0, 0.2532], ["H", "6g", 0.0339, 0.6825, 0.9097], ["H", "6g", 0.0513, 0.3699, 0.5894]], "relaxed_in": "r²SCAN", "before_relaxation": {"source": "a calculated one from the Alexandria database", "space_group": "P-3", "cell": {"a": 7.262, "c": 10.168}, "sites": [["Sr", "1a", 0, 0, 0], ["Sr", "2d", "1/3", "2/3", 0.0265], ["Sr", "6g", 0.0458, 0.3485, 0.3374], ["O", "2d", "1/3", "2/3", 0.2559], ["H", "2c", 0, 0, 0.2529], ["H", "6g", 0.0338, 0.6828, 0.9101], ["H", "6g", 0.0502, 0.3689, 0.5891]]}}, "notes_on_the_results": {"notes": ["Through its 8 H, Sr1 shares edges with 12 Sr. Through their 1 O and 6 H, Sr2 and Sr3 each share edges with 9 Sr, and corners with 3 Sr.", "No moments survive from a start with parallel spins.", "The band gap is indirect, from Γ to M. The least direct gap lies at M."]}, "run_times": {"relaxation_and_ground_state": ["The learned potential PET-MAD, first guess at the structure, which DFT may not use (25 atoms): 10 s on 4 vCPUs (Intel Xeon).", "r²SCAN single point (25 atoms, 24 k-points, spin-polarised): 20 s on 4 vCPUs (Intel Xeon).", "r²SCAN single point (25 atoms, 81 k-points): 9 s on 16 vCPUs (Intel Xeon).", "r²SCAN relaxation (25 atoms, 24 k-points, 5 steps): 11 s on 16 vCPUs (Intel Xeon).", "r²SCAN single point with band energies, 2 runs (25 atoms, 24 k-points): 12 s (bands at 36 k-points) and 14 s (bands at 49 k-points) on 16 vCPUs (Intel Xeon).", "Together these used 14 vCPU-minutes."]}}